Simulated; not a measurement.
{"formula": "SrTeO3", "space_group": "R-3", "property": "band gap", "method": {"name": "HSE06, without phonons or spin–orbit coupling, but for the values that name the coupling", "program": "dft", "known_error": "In our tests on crystals other than halides to which it gave 4 to 6 eV, HSE06 missed 14 measured band gaps by 0.4 eV on average, nearly always too narrow, and 28 edges of absorption by as much, either way."}, "notes": ["HSE06's band edges were sought on its k-mesh, at points where the ground state's bands lie at or near their edges, and where its own levels pointed to a narrower gap. So a place that symmetry doesn't fix is usually taken from those bands, and is only rough.", "The change that spin–orbit coupling makes to the gap is from HSE06 made self-consistent with it.", "Coordinates of k are in the reciprocal axes of the conventional cell."], "caution": "The crystal's structure or ground state is in some doubt; see the notes after the results.", "structure": {"cell": {"a": 5.894, "c": 18.26}, "sites": [["Sr", "6c", 0, 0, 0.1612], ["Te", "6c", 0, 0, 0.3817], ["O", "18f", 0.01, 0.2898, 0.4277]], "relaxed_in": "r²SCAN+rVV10", "starting_structure": "a calculated one from the Open Quantum Materials Database"}, "values": {"band_gap_eV": 4.72, "gap_type": "indirect", "valence_top_at": "zone-boundary point k = (0, 0, 1.5)", "conduction_bottom_at": "near k = (0.6, −0.24, 0.01)", "least_direct_gap_eV": 5.09, "least_direct_gap_at": "zone-boundary point k = (0, 0, 1.5)", "band_gap_with_spin_orbit_eV": 4.7, "least_direct_gap_with_spin_orbit_eV": 5.08}, "ground_state": {"method": "r²SCAN+rVV10", "program": "dft", "energy_above_hull_meV_per_atom": 108, "band_gap_eV": 3.82, "band_gap_with_spin_orbit_eV": 3.81, "magnetic_order": "none"}, "notes_on_the_results": {"notes": ["The remaining notes are on the crystal's structure and ground state.", "The crystal lies 108 meV per atom above another structure of this formula, one from the Materials Project in space group P2_1/c."]}, "run_times": {"this_property": ["HSE06 single point with band energies, 2 runs (10 atoms, 25 k-points): 12 s (bands at 6 k-points) and 14 s (bands at 2 k-points) on 16 vCPUs (Intel Xeon).", "HSE06+SOC single point with band energies (10 atoms, 25 k-points, bands at 2 k-points): 29 s on 16 vCPUs (AMD EPYC).", "Together these used 15 vCPU-minutes."]}}